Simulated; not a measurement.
{"formula": "Rb2Hg2ThI6", "space_group": "C2/m", "property": "Bader charges", "method": {"name": "r²SCAN+rVV10, with Bader's analysis of the density", "program": "our DFT code", "known_error": "In our tests on over 100 crystals, our DFT code's and VASP's mean charges of an element differed by 0.01 e in the median, and by about 0.3 e at most, in perchlorates, where our DFT code's match a calculation with all the electrons."}, "notes": ["A Bader charge is not an oxidation state: in a salt it's usually smaller, and in an alloy it also counts how the atoms share the space.", "Our own script averages the atoms' charges, and gives any maximum of the density on a bond between two like atoms of a non-metal or metalloid to those atoms.", "The values leave out spin–orbit coupling.", "The remaining notes are on the crystal's structure and ground state.", "The gap of a halide in r²SCAN+rVV10 is typically 25 to 35% too narrow, by our tests.", "With spin–orbit coupling a gap in r²SCAN+rVV10 is usually too narrow, so it needn't be nearer the real one than the gap without."], "caution": "The crystal's structure or ground state is in some doubt; see the notes after the results.", "values": {"mean_charges_e": {"Rb": 0.84, "Hg": -0.06, "Th": 2.24, "I": -0.64}, "mean_basin_volumes_Å3": {"Rb": 31.7, "Hg": 44.8, "Th": 23.0, "I": 53.6}}, "structure": {"cell": {"a": 8.356, "b": 16.655, "c": 8.318, "beta": 118.49}, "sites": [["Rb", "4g", 0, 0.3203, 0], ["Hg", "4h", 0, 0.1842, 0.5], ["Th", "2a", 0, 0, 0], ["I", "4i", 0.2104, 0, 0.7806], ["I", "8j", 0.255, 0.1318, 0.2496]], "relaxed_in": "r²SCAN+rVV10", "starting_structure": "a calculated one from the Alexandria database"}, "ground_state": {"method": "r²SCAN+rVV10", "program": "our DFT code", "energy_above_hull_meV_per_atom": 115, "magnetic_order": "none"}, "notes_on_the_results": {"notes": ["The basins leave out 2% of the cell, where the density is under 0.001 electrons per bohr³.", "The remaining notes are on the crystal's structure and ground state.", "The crystal's relaxation moved far from the starting structure.", "The crystal's strongest bonds, judged by their lengths, formed layers before its relaxation, and now form a three-dimensional network."]}, "run_times": {"this_property": ["Our DFT code, r²SCAN+rVV10 single point with Bader charges (11 atoms, 90 k-points): 17 s on 16 vCPUs (Intel Xeon)."]}}